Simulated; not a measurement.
{"formula": "Sr6CrRu2O12", "space_group": "C2/m", "property": "relaxed structure and formation energy", "method": {"name": "r²SCAN+U (U = 1 eV on Cr)", "program": "dft", "known_error": "On oxides and halides with a U in our tests, it missed measured formation enthalpies by 0.03 eV per atom and volumes by 1% on average. Its competing phases and elements may have used any of our builds. Put on one zero, their energies agreed within 0.13 meV per atom in nine of ten, but about one magnetic run in fifty ended in another state."}, "notes": ["A learned potential took the relaxation's first steps, and DFT finished it. No distortion of lower symmetry was looked for, except any that an order of spins or orbitals brings, so the crystal may be unstable against one.", "The hull is built from a list of measured and predicted phases of these elements, in the same method. Most of those were relaxed by a learned potential and then loosely by DFT, which in a few left the potential's cell as it was.", "The energies of the metals with a U, and of O₂, F₂ and Cl₂, each have a shift that is fitted to measured formation enthalpies.", "The states at the Fermi level are averaged over about 0.1 eV.", "A label such as Sr1 counts that element's sites, in the structure's order.", "The formation energy is relative to fcc Sr (ferromagnetic in r²SCAN, unlike the real metal; the moments lower that metal by about 8 meV per Sr atom), Cr's fitted energy, hcp Ru and O₂'s fitted energy.", "Our list of phases has no other structure of this formula, so none was compared.", "The calculation leaves out spin–orbit coupling, which is strong on Ru, and can change or remove the moments, and with them the order and any gap.", "r²SCAN+U can choose the wrong magnetic order, or give one to a crystal that really has none."], "caution": "Some of these results are doubtful; see the notes after them.", "structure": {"cell": {"a": 16.472, "b": 5.49, "c": 6.868, "beta": 113.56}, "sites": [["Sr", "4i", 0.1152, 0, 0.7077], ["Sr", "4i", 0.2115, 0, 0.289], ["Sr", "4i", 0.4517, 0, 0.7117], ["Cr", "2a", 0, 0, 0], ["Ru", "4i", 0.3346, 0, 1.0004], ["O", "4e", 0.25, 0.25, 0], ["O", "4i", 0.0541, 0, 0.3218], ["O", "4i", 0.2804, 0, 0.6809], ["O", "4i", 0.3862, 0, 0.3186], ["O", "8j", 0.083, 0.2502, -0.0002]], "relaxed_in": "r²SCAN+U (U = 1 eV on Cr)", "before_relaxation": {"source": "a guess, made by putting other elements into another crystal's structure, and relaxing or resizing it with learned potentials", "space_group": "C2/m", "cell": {"a": 16.434, "b": 5.475, "c": 6.887, "beta": 113.4}, "sites": [["Sr", "4i", 0.1148, 0, 0.7059], ["Sr", "4i", 0.2124, 0, 0.2918], ["Sr", "4i", 0.4517, 0, 0.71], ["Cr", "2a", 0, 0, 0], ["Ru", "4i", 0.3338, 0, 0.9998], ["O", "4e", 0.25, 0.25, 0], ["O", "4i", 0.053, 0, 0.3192], ["O", "4i", 0.2804, 0, 0.6774], ["O", "4i", 0.3878, 0, 0.3212], ["O", "8j", 0.0833, 0.2492, 0.0008]]}}, "values": {"formation_energy_eV_per_atom": -2.594, "energy_above_hull_meV_per_atom": 6, "band_gap_eV": 0.0, "states_at_fermi_level_per_eV_per_atom": 0.34, "unenhanced_sommerfeld_coefficient_mJ_per_K2_per_mol_of_atoms": 0.8, "density_g_per_cm3": 5.67, "volume_Å3_per_atom": 13.56, "magnetic_order": "ferrimagnetic", "kind_of_order_is_decided_in_this_method": false, "net_moment_μB_per_formula_unit": 2.0, "dimensions_of_bonding": 3, "is_polar": false, "nearest_neighbours_Å": {"Ru–O": 1.93, "Cr–O": 1.94, "Sr–O": 2.43}, "neighbours": {"Sr1, Sr2 and Sr3": "9 O at 2.43 to 2.80 Å", "Cr": "6 O (4 at 1.94 and 2 at 2.03 Å) [CrO₆ octahedron]", "Ru": "6 O at 1.93 to 2.01 Å [RuO₆ octahedron]", "O1": "2 Ru at 1.96 Å (180° apart) and 4 Sr (2 at 2.69 and 2 at 2.70 Å)", "O2": "1 Cr at 2.03 Å and 5 Sr at 2.43 to 2.75 Å", "O3 and O4": "1 Ru at 2.00 to 2.01 Å and 5 Sr at 2.47 to 2.80 Å", "O5": "1 Ru at 1.93 Å, 1 Cr at 1.94 Å (Ru–O–Cr 180°) and 4 Sr (1 at 2.64, 2 at 2.65 and 1 at 2.66 Å)"}, "shortest_distances_of_other_pairs_Å": {"Sr–Cr": 3.25, "Sr–Ru": 3.27, "Sr–Sr": 3.63, "Cr–Ru": 3.87, "Ru–Ru": 3.91}, "lowest_mixture_of_other_formulas": [{"formula": "Sr4CrRuO8", "space_group": "Cmmm", "share_of_atoms": 0.667, "formation_energy_eV_per_atom": -2.678, "structure_is_by_analogy": true}, {"formula": "Sr2RuO4", "space_group": "Cmce", "share_of_atoms": 0.333, "formation_energy_eV_per_atom": -2.441, "structure_is_by_analogy": true}], "energy_above_that_mixture_meV_per_atom": 6}, "notes_on_the_results": {"notes": ["Through its 9 O, Sr1 shares faces with 5 Sr, 1 Cr and 3 Ru, edges with 4 Sr, and corners with 8 Sr and 1 Cr. Through its 9 O, Sr2 shares faces with 5 Sr, 1 Cr and 3 Ru, edges with 4 Sr, and corners with 8 Sr and 1 Ru. Through its 9 O, Sr3 shares faces with 5 Sr, 2 Cr and 2 Ru, edges with 4 Sr, and corners with 8 Sr and 1 Ru. Through its 6 O, Cr shares faces with 8 Sr, and corners with 2 Sr and 4 Ru. Through its 6 O, Ru shares faces with 8 Sr, and corners with 2 Sr, 2 Cr and 2 Ru (Ru–O–Ru 180°).", "The relaxed crystal is itself among the listed phases, one built by analogy with a form of Sr₆ZnRu₂O₁₂.", "The magnetic order is undecided, since the lowest states are too close to rank with confidence.", "Occupations of the d shells' natural orbitals, out of 1 for each spin, with U = 1 eV on Cr: Cr, majority 0.95 × 3, 0.34, 0.29 and minority 0.26, 0.23, 0.14, 0.13 × 2.", "The electrons with a U may settle in several states, and this is the lowest that a search found in this cell.", "The crystal comes out as a metal with its U, which suits insulators: a U favours moments, and an order of charges or orbitals that would open a gap can be missed."]}, "run_times": {"relaxation_and_ground_state": ["The learned potential PET-OMat, first guess at the structure, which DFT may not use (21 atoms): 10 s on 4 vCPUs (AMD EPYC).", "r²SCAN+U single point, 4 runs (21 atoms, spin-polarised): from 12 s (24 k-points, light settings) to 33 s (36 k-points) on 4 vCPUs (AMD EPYC), summing to 87 s.", "r²SCAN+U single point, 19 runs: from 10 s (21 atoms, 100 k-points, light settings) to 62 s (42 atoms, 50 k-points, spin-polarised, light settings) on 16 vCPUs (AMD EPYC), summing to 9.6 min.", "r²SCAN+U search for the lowest filling of the orbitals, 2 runs (21 atoms, 9 k-points, spin-polarised, light settings): 15 s to 2.3 min each on 4 vCPUs (AMD EPYC).", "r²SCAN+U relaxation, 5 runs: from 23 s (21 atoms, 144 k-points, 6 steps) to 1.9 min (42 atoms, 80 k-points, spin-polarised, 6 steps) on 16 vCPUs (AMD EPYC), summing to 5.1 min.", "r²SCAN+U single point with band energies, 2 runs (21 atoms, 315 k-points, spin-polarised): 46 s (bands at 33 k-points) and 75 s (bands at 216 k-points) on 16 vCPUs (AMD EPYC).", "Together these used 4.7 vCPU-hours."]}}